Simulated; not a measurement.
{"formula": "WMo3Se2S6", "space_group": "P-6m2", "property": "orbital make-up of the electronic states", "method": {"name": "r²SCAN+rVV10, with Löwdin's projections of the states", "program": "our DFT code", "known_error": "In our tests on 61 crystals, our DFT code and VASP agreed within 0.05 eV on a centre and 1 point on a share nine times in ten, but another choice of orbitals often changes a share by 10 to 60% of itself, and typically moves a centre by 0.1 eV, or by 0.3 for an early metal's d and 0.7 for a metal's p."}, "notes": ["Our DFT code projects the states on free atoms' orbitals, made orthogonal by Löwdin's method, and our own script averages over energy, so counts and shares are approximate.", "A shell's centre is the mean energy of the middle 80% of its filled states, over all its element's atoms, and its marks are the means around their 10% and 90% points. Its count includes its share of the bonds, so a formally empty shell has one too.", "Energies are from the valence-band top, and states are counted down to −17 eV. A shell may have gaps between its marks, so its centre is a mean and needn't be a level. Weight in a distant band can pull a mark far out, and the centre too.", "The shares of the highest filled and the lowest empty state are means over any states that are degenerate with them. Those within 0.3 eV can differ, since a flatter band nearby can outweigh that state.", "The rest of the states lies in shells that aren't named, such as most elements' outer s, or in no orbital, as between the atoms. Most metals' empty p shells aren't projected on, so their neighbours' counts and shares take in part of that weight.", "These states are calculated without spin–orbit coupling, which would split Se 4p and W 5d."], "caution": "The crystal's structure or ground state is in some doubt; see the notes after the results.", "structure": {"cell": {"a": 3.203, "c": 25.239}, "sites": [["W", "1a", 0, 0, 0], ["Mo", "1b", 0, 0, 0.5], ["Mo", "2h", "1/3", "2/3", 0.2459], ["Se", "2h", "1/3", "2/3", 0.4329], ["S", "2g", 0, 0, 0.1846], ["S", "2g", 0, 0, 0.3072], ["S", "2h", "1/3", "2/3", 0.0615]], "relaxed_in": "r²SCAN+rVV10", "starting_structure": "a calculated one from the Alexandria database"}, "values": {"filled_shells": {"W 5d": {"electrons_per_atom": 4.9, "centre_eV": null, "lower_mark_eV": null, "upper_mark_eV": -1.2}, "Mo 4d": {"electrons_per_atom": 5.2, "centre_eV": -3.48, "lower_mark_eV": null, "upper_mark_eV": -1.1}, "Se 4p": {"electrons_per_atom": 4.2, "centre_eV": -3.39, "lower_mark_eV": -5.8, "upper_mark_eV": -1.1}, "S 3p": {"electrons_per_atom": 4.3, "centre_eV": -4.09, "lower_mark_eV": -6.4, "upper_mark_eV": -2.0}}, "shares_within_0.3_eV_of_the_valence_band_top_percent": {"Mo 4d": 54, "S 3p": 16, "W 5d": 13, "Se 4p": 12, "the rest": 5}, "shares_within_0.3_eV_of_the_conduction_band_bottom_percent": {"Mo 4d": 71, "S 3p": 18, "Se 4p": 3, "W 5d": 2, "the rest": 6}, "shares_of_the_highest_filled_state_percent": {"Mo 4d": 31, "S 3p": 30, "W 5d": 28, "Se 4p": 3, "the rest": 7}, "shares_of_the_lowest_empty_state_percent": {"Mo 4d": 81, "S 3p": 12, "the rest": 7}}, "ground_state": {"method": "r²SCAN+rVV10", "program": "our DFT code", "energy_above_hull_meV_per_atom": 10, "magnetic_order": "none"}, "notes_on_the_results": {"notes": ["Part of W 5d lies far down, among the s bands, which pull its lower mark down to −9.6 eV, and can pull its centre too, which comes out at −3.91 eV, so neither is given as a value.", "Part of Mo 4d lies far down, among the s bands, which pull its lower mark down to −8.6 eV, so that isn't given as a value.", "The remaining notes are on the crystal's structure and ground state.", "The crystal's relaxation began in space group P3m1 with 12 atoms in the primitive cell, and ended within 0.03 Å of the higher symmetry of space group P-6m2.", "At its size, the gap in r²SCAN+rVV10 is typically 20 to 40% too narrow, by our tests, and can be under half the real one."]}, "run_times": {"this_property": ["Our DFT code, r²SCAN+rVV10 single point with density of states (12 atoms, 363 k-points, 1,200-point k-mesh for the density of states): 29 s on 16 vCPUs (AMD EPYC)."]}}